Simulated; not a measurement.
{"formula": "La6RuZn5", "space_group": "Immm", "property": "Bader charges", "method": {"name": "r²SCAN, with Bader's analysis of the density", "program": "our DFT code", "known_error": "In our tests on over 100 crystals, our DFT code's and VASP's mean charges of an element differed by 0.01 e in the median, and by about 0.3 e at most, in perchlorates, where our DFT code's match a calculation with all the electrons."}, "notes": ["A Bader charge is not an oxidation state: in a salt it's usually smaller, and in an alloy it also counts how the atoms share the space.", "Our own script averages the atoms' charges, and gives any maximum of the density on a bond between two like atoms of a non-metal or metalloid to those atoms.", "Electrons between the atoms, as in an electride, count as an atom's unless the density has a maximum there."], "values": {"mean_charges_e": {"La": 1.15, "Ru": -1.82, "Zn": -1.02}, "mean_basin_volumes_Å3": {"La": 24.6, "Ru": 29.6, "Zn": 26.2}}, "structure": {"cell": {"a": 5.265, "b": 7.452, "c": 15.712}, "sites": [["La", "4g", 0, 0.2366, 0], ["La", "8l", 0, 0.2614, 0.3431], ["Ru", "2b", 0, 0.5, 0.5], ["Zn", "2c", 0.5, 0.5, 0], ["Zn", "4i", 0, 0, 0.1823], ["Zn", "4j", 0.5, 0, 0.3288]], "relaxed_in": "r²SCAN", "starting_structure": "a calculated one from the Alexandria database"}, "ground_state": {"method": "r²SCAN", "program": "our DFT code", "energy_above_hull_meV_per_atom": 30, "magnetic_order": "none"}, "run_times": {"this_property": ["Our DFT code, r²SCAN single point with Bader charges (12 atoms, 320 k-points): 21 s on 16 vCPUs (AMD EPYC)."]}}